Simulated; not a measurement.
{"formula": "C10H12CuN8S2", "space_group": "P2_1/c", "property": "Bader charges", "method": {"name": "r²SCAN+rVV10, with Bader's analysis of the density", "program": "our DFT code", "known_error": "In our tests on over 100 crystals, our DFT code's and VASP's mean charges of an element differed by 0.01 e in the median, and by about 0.3 e at most, in perchlorates, where our DFT code's match a calculation with all the electrons."}, "notes": ["Sites are numbered by element in the order of the structure's list, and are given only where an element's atoms differ by 0.05 e or more.", "A Bader charge is not an oxidation state: in a salt it's usually smaller, and in an alloy it also counts how the atoms share the space.", "Our own script averages the atoms' charges, and gives any maximum of the density on a bond between two like atoms of a non-metal or metalloid to those atoms.", "The remaining notes are on the crystal's structure and ground state.", "Without a U, the gap in r²SCAN+rVV10 of a compound with moments on an open d shell can be several times too narrow.", "r²SCAN+rVV10 can choose the wrong magnetic order, or give one to a crystal that really has none."], "caution": "The crystal's structure or ground state is in some doubt; see the notes after the results.", "structure": {"cell": {"a": 9.617, "b": 8.47, "c": 9.047, "beta": 108.9}, "sites": [["Cu", "2a", 0, 0, 0], ["C", "4e", 0.0614, 0.1253, 0.7157], ["C", "4e", 0.2327, 0.7462, 0.5978], ["C", "4e", 0.3057, 0.557, 0.4876], ["C", "4e", 0.4485, 0.0339, 0.424], ["C", "4e", 0.4698, 0.6003, 0.18], ["N", "4e", -0.0054, 0.0737, 0.7934], ["N", "4e", 0.1884, 0.6096, 0.525], ["N", "4e", 0.3708, 0.7278, 0.1033], ["N", "4e", 0.4197, 0.6526, 0.5339], ["H", "4e", 0.1681, 0.6756, 0.1437], ["H", "4e", 0.3082, 0.0526, 0.9278], ["H", "4e", 0.3739, 0.5574, 0.857], ["H", "4e", 0.3784, 0.1255, 0.4476], ["H", "4e", 0.4017, 0.5107, 0.2096], ["H", "4e", 0.4537, 0.1478, 0.2121], ["S", "4e", 0.1518, 0.1928, 0.6066]], "relaxed_in": "r²SCAN+rVV10", "starting_structure": "a measured one from the Crystallography Open Database"}, "values": {"mean_charges_e": {"Cu": 1.18, "C": 0.61, "N": -1.08, "H": 0.09, "S": 0.2}, "charges_of_unlike_sites_e": {"C1": 0.5, "C2": 1.09, "C3": 1.07, "C4": 0.03, "C5": 0.34, "N1": -1.41, "N2": -1.29, "N3": -0.9, "N4": -0.73, "H1": 0.18, "H2": 0.15, "H3": 0.02, "H4": 0.03, "H5": 0.07, "H6": 0.07}, "mean_basin_volumes_Å3": {"Cu": 10.4, "C": 8.8, "N": 14.3, "H": 6.1, "S": 31.2}}, "ground_state": {"method": "r²SCAN+rVV10", "program": "our DFT code", "energy_above_hull_meV_per_atom": 225, "magnetic_order": "ferromagnetic", "kind_of_order_is_decided_in_this_method": false}, "notes_on_the_results": {"notes": ["The remaining notes are on the crystal's structure and ground state.", "Its volume ends 6% smaller than in the measured structure from which it began. The calculation leaves out thermal and zero-point expansion.", "The magnetic order is undecided, since the lowest states are too close to rank with confidence."]}, "run_times": {"this_property": ["Our DFT code, r²SCAN+rVV10 single point with Bader charges (66 atoms, 64 k-points, spin-polarised): 2.0 min on 16 vCPUs (AMD EPYC)."]}}